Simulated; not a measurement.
{"formula": "AlSiSe3", "space_group": "P-31m", "property": "surface energy and band edges", "of": {"face": "(0 0 0 1)", "termination": "3 Se, with Si at 0.52 Å beneath it as cut"}, "method": {"name": "r²SCAN+rVV10 on a slab, with HSE06 for the band edges that are marked so", "program": "dft", "known_error": "In our tests on ten faces, ionisation energies were on average 0.4 eV off in HSE06 and 0.8 in r²SCAN, and up to 1.1 and 1.7 too low (MgO), and seven faces' affinities 0.3 and 0.4 eV off on average, and up to 0.9 and 1.2; the surface energy is untested."}, "notes": ["Layers, chains or molecules can stay where the learned potential left them, with forces under the limit, so the outer atoms' moves are unsure.", "The cut breaks no bond between nearest neighbours.", "The slab is bare and stoichiometric. A learned potential (PET-OMat) chose its cut and starting positions, from which r²SCAN+rVV10 relaxed it, with its middle held. A reconstruction may have been missed.", "The remaining notes are on the crystal's structure and ground state.", "The gap in r²SCAN+rVV10 is typically 20 to 30% too narrow, by our tests."], "values": {"surface_energy_J_per_m2": 0.14, "cleavage_energy_meV_per_A2": 17.2, "ionisation_energy_eV": 6.04, "electron_affinity_eV": 3.93, "ionisation_energy_hse06_eV": 6.31, "electron_affinity_hse06_eV": 3.79, "gap_at_face_eV": 2.11, "tensile_surface_stress_averaged_over_directions_N_per_m": 0.0, "outer_atoms_move_out_from_slab_middle_A": {"Se": 0.0}}, "structure": {"cell": {"a": 6.278, "c": 6.681}, "sites": [["Al", "2c", "1/3", "2/3", 0], ["Si", "2e", 0, 0, 0.1672], ["Se", "6k", 0.3541, 0, 0.2447]], "relaxed_in": "r²SCAN+rVV10", "starting_structure": "a calculated one, made by putting other elements into a structure from the Materials Project or the Crystallography Open Database and relaxing it with the learned potential PET-OMat", "slab": {"atoms": 30, "thickness_A": 20.0, "surface_cell": {"a": 6.28, "b": 6.28, "gamma": 120.0}}}, "ground_state": {"method": "r²SCAN+rVV10", "program": "dft", "energy_above_hull_meV_per_atom": 1, "magnetic_order": "none"}, "run_times": {"this_property": ["The learned potential PET-OMat, first guess at the structure, which DFT may not use (10 atoms): 11 s on 4 vCPUs (AMD EPYC).", "The learned potential PET-OMat, screening and relaxations of candidate slabs, 3 runs (at most 128 atoms): from 79 s to 2.4 min (both of those: 1 face) on 16 vCPUs, summing to 5.7 min.", "r²SCAN+rVV10 relaxation in a fixed cell, 6 runs (cell with vacuum): from 7 s (20 atoms, 9 k-points, 2 steps) to 49 s (60 atoms, 6 k-points, 4 steps) on 16 vCPUs (AMD EPYC), summing to 3.2 min.", "r²SCAN+rVV10 single point, 6 runs: from 8 s (10 atoms, 4×4×4 k-mesh) to 19 s (30 atoms, 16 k-points, cell with vacuum) on 4 vCPUs (AMD EPYC), summing to 79 s.", "r²SCAN+rVV10 single point, 6 runs (cell with vacuum): from 11 s (40 atoms, 2 k-points) to 77 s (90 atoms, 8 k-points) on 16 vCPUs (AMD EPYC), summing to 4.0 min.", "r²SCAN+rVV10 single point with band energies, 3 runs (cell with vacuum): from 14 s (30 atoms, 16 k-points, bands at 7 k-points) to 3.5 min (90 atoms, 8 k-points, bands at 17 k-points) on 16 vCPUs (AMD EPYC), summing to 5.6 min.", "r²SCAN+rVV10 single point with band energies, 2 runs (10 atoms, bands at 1 k-point): 6 s (48 k-points) and 7 s (4×4×4 k-mesh) on 4 vCPUs (AMD EPYC).", "HSE06 single point with band energies (10 atoms, 4×4×4 k-mesh, bands at 3 k-points): 14 s on 16 vCPUs (AMD EPYC 9R45).", "HSE06 single point, 3 runs (cell with vacuum): from 13 s (20 atoms, 4 k-points) to 1.8 min (60 atoms, 2 k-points) on 16 vCPUs (AMD EPYC), summing to 2.7 min.", "Together these used 5.8 vCPU-hours.", "These runs were for 3 cuts of its faces together."]}}